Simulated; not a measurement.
{"formula": "Li3SbO4", "space_group": "P2/c", "property": "band gap", "method": {"name": "HSE06, without phonons or spin–orbit coupling, but for the values that name the coupling", "program": "dft"}, "notes": ["The change that spin–orbit coupling makes to the gap is from HSE06 made self-consistent with it.", "Coordinates of k are in the reciprocal axes of the conventional cell."], "structure": {"cell": {"a": 5.113, "b": 6.079, "c": 5.113, "beta": 108.54}, "sites": [["Li", "2e", 0, 0.0709, 0.25], ["Li", "2e", 0, 0.6469, 0.25], ["Li", "2f", 0.5, 0.8891, 0.25], ["Sb", "2f", 0.5, 0.3555, 0.25], ["O", "4g", 0.255, 0.1386, 0.0227], ["O", "4g", 0.2762, 0.3977, 0.5061]], "relaxed_in": "r²SCAN", "starting_structure": "a measured one from the Crystallography Open Database"}, "values": {"band_gap_eV": 5.15, "gap_type": "indirect", "valence_top_at": "zone-boundary point k = (0, 0.5, 0)", "conduction_bottom_at": "Γ", "least_direct_gap_eV": 5.25, "least_direct_gap_at": "Γ", "band_gap_with_spin_orbit_eV": 5.15, "least_direct_gap_with_spin_orbit_eV": 5.25}, "ground_state": {"method": "r²SCAN", "program": "dft", "energy_above_hull_meV_per_atom": 0, "band_gap_eV": 4.1, "band_gap_with_spin_orbit_eV": 4.1, "magnetic_order": "none"}, "notes_on_the_results": {"on_the_method": {"known_error": "In our tests on crystals other than halides to which it gave 4 to 6 eV, HSE06 missed 14 measured band gaps by 0.4 eV on average, nearly always too narrow, and 28 edges of absorption by as much, either way."}}, "run_times": {"this_property": ["HSE06 single point with band energies, 2 runs (16 atoms): 7 s (36 k-points, bands at 1 k-point) and 12 s (45 k-points, bands at 8 k-points) on 16 vCPUs (AMD EPYC).", "HSE06+SOC single point with band energies (16 atoms, 36 k-points, bands at 1 k-point): 69 s on 16 vCPUs (AMD EPYC).", "Together these used 23 vCPU-minutes."]}}